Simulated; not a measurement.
{"material": "amorphous SiO₂/largely crystalline HfO₂ with an oxide layer of 75% P and 25% Ba", "family": "dipole layers between amorphous silica and largely crystalline hafnia", "design": {"dopant": "P", "codopant": "Ba", "share": 25}, "added_cations_1e14_per_cm2": {"Ba": 1.81, "P": 5.44}, "method": "Learned potentials made this structure. NEP89 quenched the two films, and PET-MAD relaxed them, and then, with every mass set to 25 u, melted the middle of the stack at 5000 K, held it at 3200 K for 4.5 ps, cooled it to 1400 K in 9 ps and then to 100 K, and relaxed it. r²SCAN at 500 eV (PAW, Γ point, dipole correction) then relaxed it for up to 12 steps, towards 0.12 eV/Å. Atoms tagged 0 stayed where the potentials put them, and those tagged 2 moved as one body. The undoped stacks' and crystalline oxides' values were calculated beforehand in the DFT code, with the same PAW files. A threshold shift is the vacuum step of a blank, which is the same stack with a layer of HfO₂, less this stack's. In trials with P alone, no chain of bonds joined the silica to the hafnia in 3 of 16 cells. The shift of such a cell is that of two separate faces with the oxide between them, and not of a bonded gate stack.", "check_against_measurements": "This method missed its check: for six elements, differences between mean shifts were 0.32 V off, where 0.25 was allowed and predicting no change gives 0.44. That supports a large change's direction, and not its size. The other quantities are unchecked. No measured shift was compared for Ba. No measured shift was compared for P.", "limits": "There is no silicon channel, gate metal or fixed charge, and the layer was put at the interface by hand. The potentials have no explicit long-range electrostatics. PET-MAD's energies favour large dipoles more than r²SCAN's do, so it probably exaggerates differences between layers. The slab's free faces can set its gap. The melt's height is fixed by an assumed volume for each oxide, which the added thickness mostly repeats.", "note": "This is one small glass. Its step scatters from glass to glass by 0.6 to 1.2 V, depending on the layer, so only the mean of many is a prediction. A state's shares are as the DFT code divides it among the atoms, and another division would give other shares.", "zero_of_the_shifts": "The blank only adds HfO₂ to HfO₂, which should shift nothing, yet its vacuum step lies 0.26 ± 0.05 V from that of the stack with no layer, for an unknown cause. So the zero of these shifts is unsure by about that much, and those from the blank were mostly more negative than the measured ones.", "threshold_shift_of_all_cells_V": {"mean": -0.817, "standard_error": 0.097, "cells": 127, "mean_from_the_stack_with_no_layer": -0.553}, "r2SCAN": {"vacuum_step_hafnia_less_silica_eV": 0.188, "slab_gap_eV": 3.965, "highest_filled_state_shares": {"O": 0.95, "Si": 0.0, "Hf": 0.05, "Ba": 0.0, "P": 0.0}, "lowest_empty_state_shares": {"O": 0.73, "Si": 0.26, "Hf": 0.0, "Ba": 0.01, "P": 0.0}, "threshold_shift_V": -1.57, "largest_force_left_eV_per_angstrom": 0.111, "dopants": {"Ba": {"effective_coordination_number": 5.86, "oxygen_bond_angstrom": 2.713, "share_of_its_oxygens_on_Si": 0.17, "share_of_its_oxygens_on_Hf": 0.5}, "P": {"effective_coordination_number": 3.79, "oxygen_bond_angstrom": 1.532, "share_of_its_oxygens_on_Si": 0.05, "share_of_its_oxygens_on_Hf": 0.64}}, "Si_O_Si_bridges": 47, "oxygens_on_one_Si": 2, "O_O_bonds": 0}, "structure_from_the_learned_potentials": {"cell_angstrom": [10.5, 10.5, 30.0], "elements": "O O O O O O O O Si O Si O O O Si O Si O O Si O Si O O Si Si Si O O O Si O O O Si O Si O O O Si O O O O O O O O Si Si Si Si O Si O O O O Si O O Si O Si O Si O O O Si Si Hf O O Hf Hf O O O O Hf O O O O O Hf O Hf O O O O Hf O O Hf O Hf O Hf O O O O O O Hf O O O O Hf Hf Hf O Hf O O Hf O O O Hf O Hf O O O Hf Hf O O Hf O Hf O O O Hf O Hf O O O O O O O Ba O Ba P O O P O O P O P O O O P P O O", "tags": "0010101011011011001010000001111001010101011010001010001011110011101010112121222212122121111211212112121222112222121121221121221221221121111212111111111111111111111111111", "positions_angstrom": [[5.346, 7.885, 5.376], [6.791, 5.822, 5.777], [9.582, 10.028, 12.524], [0.037, 2.566, 6.592], [6.254, 6.1, 11.898], [3.437, 4.273, 8.011], [8.637, 5.18, 12.014], [1.665, 0.792, 5.624], [3.751, 8.721, 11.203], [6.518, 1.018, 10.158], [1.586, 2.216, 6.386], [7.222, 4.936, 9.752], [0.453, 9.136, 10.508], [2.336, 8.826, 7.122], [7.27, 10.341, 9.282], [1.649, 3.315, 9.771], [7.77, 0.373, 6.225], [4.191, 5.452, 5.752], [6.849, 3.312, 11.779], [1.474, 7.513, 7.599], [4.945, 1.649, 12.17], [8.383, 5.905, 6.046], [7.542, 0.557, 7.82], [5.347, 9.317, 7.572], [9.937, 8.491, 5.836], [5.214, 8.133, 8.687], [2.143, 9.734, 5.761], [0.33, 3.79, 11.896], [4.894, 8.376, 12.259], [4.072, 8.037, 9.771], [9.966, 10.32, 10.958], [5.153, 6.782, 7.772], [8.458, 3.424, 7.911], [2.336, 1.962, 11.897], [2.932, 2.97, 8.826], [3.54, 10.3, 10.973], [5.375, 6.476, 6.175], [7.422, 8.56, 12.596], [8.534, 5.994, 7.671], [2.396, 7.989, 11.674], [9.028, 3.075, 6.413], [7.384, 0.857, 12.634], [9.831, 4.869, 9.708], [8.937, 9.77, 5.926], [0.328, 6.526, 11.438], [9.098, 7.178, 5.299], [3.725, 9.862, 5.32], [1.899, 6.135, 6.819], [8.699, 10.177, 10.0], [8.52, 4.809, 8.782], [6.184, 7.525, 12.706], [2.922, 4.879, 6.58], [5.168, 9.394, 5.944], [10.449, 7.977, 7.29], [8.074, 9.944, 13.181], [0.84, 8.941, 5.057], [6.557, 8.833, 9.476], [0.077, 1.322, 10.811], [8.092, 10.027, 14.756], [1.065, 2.586, 11.101], [6.382, 10.398, 5.511], [2.355, 1.893, 7.772], [1.144, 7.689, 10.674], [3.972, 2.212, 9.812], [6.458, 1.714, 11.617], [8.192, 1.866, 5.717], [3.685, 1.394, 11.211], [2.261, 3.598, 5.788], [1.57, 7.211, 9.187], [8.988, 4.465, 5.562], [10.087, 5.104, 11.298], [7.187, 4.874, 11.369], [3.966, 2.391, 24.518], [1.822, 0.613, 21.096], [2.677, 4.144, 24.888], [3.068, 8.958, 20.886], [1.301, 4.143, 23.418], [0.178, 9.393, 23.121], [7.958, 5.886, 22.927], [7.953, 9.388, 22.927], [4.722, 9.876, 20.552], [3.963, 9.391, 24.518], [0.647, 0.565, 17.406], [5.432, 5.892, 23.12], [5.117, 7.641, 24.939], [4.515, 2.276, 20.454], [2.705, 9.391, 22.935], [7.477, 5.762, 20.679], [3.839, 2.024, 15.704], [1.15, 4.255, 18.163], [5.928, 7.097, 14.244], [7.923, 7.64, 24.879], [7.077, 0.663, 21.188], [6.225, 1.196, 16.273], [1.3, 7.644, 23.42], [9.117, 8.755, 17.118], [2.672, 0.641, 24.89], [0.566, 0.475, 19.465], [3.124, 9.339, 16.458], [3.968, 5.891, 24.516], [1.367, 7.73, 21.338], [6.552, 4.143, 23.413], [3.801, 7.166, 20.658], [10.363, 7.644, 24.943], [5.119, 4.142, 24.94], [2.675, 7.644, 24.891], [6.974, 2.549, 19.094], [1.55, 4.142, 21.394], [9.211, 9.391, 24.511], [2.708, 5.895, 22.934], [0.181, 2.393, 23.122], [5.427, 9.393, 23.123], [6.214, 5.006, 18.894], [9.213, 2.392, 24.511], [5.596, 0.826, 19.699], [7.625, 9.948, 16.802], [5.114, 0.642, 24.942], [2.663, 2.567, 20.765], [7.921, 0.644, 24.876], [10.362, 0.642, 24.94], [4.097, 5.418, 17.819], [6.828, 7.676, 21.318], [7.924, 4.144, 24.888], [6.63, 4.068, 21.382], [6.544, 0.643, 23.41], [7.955, 2.4, 22.928], [7.951, 9.184, 20.52], [0.184, 5.894, 23.127], [10.366, 4.141, 24.942], [9.611, 1.474, 20.225], [1.298, 0.643, 23.418], [9.213, 5.89, 24.514], [8.39, 7.211, 19.505], [2.522, 4.792, 16.893], [6.547, 7.643, 23.41], [3.096, 4.608, 19.409], [2.213, 5.982, 20.778], [7.087, 9.929, 18.845], [3.543, 7.334, 17.97], [2.706, 2.389, 22.936], [10.022, 7.522, 18.396], [5.429, 2.393, 23.122], [8.173, 2.668, 20.847], [8.934, 4.439, 20.359], [10.45, 3.013, 17.086], [9.899, 5.93, 17.006], [9.905, 9.28, 19.78], [10.047, 7.214, 14.79], [10.431, 1.413, 15.136], [1.227, 7.999, 17.293], [8.005, 2.772, 14.782], [6.387, 8.315, 16.375], [0.82, 9.396, 15.01], [6.628, 3.716, 18.112], [1.518, 2.439, 19.125], [5.208, 3.306, 17.454], [6.412, 6.96, 15.722], [7.645, 3.907, 17.067], [0.798, 5.972, 19.23], [10.246, 1.561, 16.63], [7.822, 6.348, 15.654], [2.632, 8.544, 17.61], [2.364, 9.359, 18.963], [5.462, 5.964, 16.339], [4.485, 0.935, 17.975], [9.455, 6.046, 15.51], [4.846, 1.716, 16.714], [9.52, 4.737, 14.806], [8.787, 1.162, 16.987]]}, "structure_after_r2SCAN": {"cell_angstrom": [10.5, 10.5, 30.0], "elements": "O O O O O O O O Si O Si O O O Si O Si O O Si O Si O O Si Si Si O O O Si O O O Si O Si O O O Si O O O O O O O O Si Si Si Si O Si O O O O Si O O Si O Si O Si O O O Si Si Hf O O Hf Hf O O O O Hf O O O O O Hf O Hf O O O O Hf O O Hf O Hf O Hf O O O O O O Hf O O O O Hf Hf Hf O Hf O O Hf O O O Hf O Hf O O O Hf Hf O O Hf O Hf O O O Hf O Hf O O O O O O O Ba O Ba P O O P O O P O P O O O P P O O", "tags": "0010101011011011001010000001111001010101011010001010001011110011101010112121222212122121111211212112121222112222121121221121221221221121111212111111111111111111111111111", "positions_angstrom": [[5.346, 7.885, 5.376], [6.791, 5.822, 5.777], [9.632, 10.074, 12.455], [0.037, 2.566, 6.592], [6.307, 6.132, 11.959], [3.437, 4.273, 8.011], [8.664, 5.172, 12.016], [1.665, 0.792, 5.624], [3.778, 8.716, 11.206], [6.582, 1.008, 10.202], [1.586, 2.216, 6.386], [7.235, 4.962, 9.768], [0.503, 9.128, 10.472], [2.336, 8.826, 7.122], [7.292, 10.338, 9.291], [1.665, 3.338, 9.765], [7.77, 0.373, 6.225], [4.191, 5.452, 5.752], [6.857, 3.325, 11.771], [1.474, 7.513, 7.599], [4.965, 1.637, 12.162], [8.383, 5.905, 6.046], [7.542, 0.557, 7.82], [5.347, 9.317, 7.572], [9.937, 8.491, 5.836], [5.214, 8.133, 8.687], [2.143, 9.734, 5.761], [0.329, 3.754, 11.88], [4.926, 8.384, 12.257], [4.08, 8.031, 9.769], [10.008, 10.316, 10.897], [5.153, 6.782, 7.772], [8.458, 3.424, 7.911], [2.353, 1.952, 11.871], [2.932, 2.97, 8.826], [3.561, 10.293, 10.968], [5.375, 6.476, 6.175], [7.46, 8.61, 12.62], [8.534, 5.994, 7.671], [2.423, 7.98, 11.667], [9.028, 3.075, 6.413], [7.427, 0.881, 12.696], [9.834, 4.854, 9.701], [8.937, 9.77, 5.926], [0.361, 6.502, 11.412], [9.098, 7.178, 5.299], [3.725, 9.862, 5.32], [1.899, 6.135, 6.819], [8.751, 10.14, 9.928], [8.52, 4.809, 8.782], [6.225, 7.57, 12.755], [2.922, 4.879, 6.58], [5.168, 9.394, 5.944], [10.449, 7.977, 7.29], [8.175, 9.97, 13.198], [0.84, 8.941, 5.057], [6.558, 8.837, 9.468], [0.113, 1.318, 10.715], [8.346, 10.044, 14.758], [1.083, 2.573, 11.075], [6.382, 10.398, 5.511], [2.355, 1.893, 7.772], [1.173, 7.677, 10.67], [3.981, 2.201, 9.793], [6.497, 1.718, 11.666], [8.192, 1.866, 5.717], [3.711, 1.389, 11.199], [2.261, 3.598, 5.788], [1.59, 7.198, 9.177], [8.988, 4.465, 5.562], [10.104, 5.087, 11.296], [7.202, 4.89, 11.394], [4.429, 2.256, 24.556], [2.258, 0.458, 21.142], [3.14, 4.009, 24.926], [3.494, 8.833, 20.915], [1.764, 4.008, 23.456], [0.641, 9.258, 23.159], [8.421, 5.751, 22.965], [8.416, 9.253, 22.965], [5.153, 9.738, 20.564], [4.426, 9.256, 24.556], [1.058, 0.492, 17.422], [5.894, 5.757, 23.158], [5.58, 7.506, 24.977], [4.974, 2.139, 20.513], [3.168, 9.256, 22.973], [7.957, 5.643, 20.738], [4.273, 1.978, 15.75], [1.741, 4.063, 18.237], [5.941, 7.238, 14.313], [8.386, 7.505, 24.917], [7.523, 0.539, 21.208], [6.672, 1.182, 16.282], [1.763, 7.509, 23.458], [9.599, 8.812, 17.1], [3.135, 0.506, 24.927], [1.011, 0.344, 19.49], [3.523, 9.258, 16.485], [4.431, 5.756, 24.554], [1.783, 7.601, 21.36], [7.015, 4.008, 23.451], [4.192, 7.029, 20.641], [10.826, 7.509, 24.981], [5.582, 4.007, 24.978], [3.138, 7.509, 24.929], [7.428, 2.457, 19.114], [1.993, 3.995, 21.412], [9.674, 9.256, 24.548], [3.171, 5.76, 22.972], [0.644, 2.258, 23.16], [5.89, 9.258, 23.161], [6.663, 4.919, 18.943], [9.676, 2.257, 24.549], [6.039, 0.692, 19.732], [8.052, 9.921, 16.836], [5.577, 0.507, 24.98], [3.127, 2.403, 20.841], [8.384, 0.509, 24.914], [10.824, 0.507, 24.978], [4.584, 5.343, 17.889], [7.285, 7.55, 21.352], [8.387, 4.009, 24.926], [7.091, 3.952, 21.412], [7.007, 0.508, 23.448], [8.418, 2.265, 22.965], [8.4, 9.055, 20.542], [0.647, 5.759, 23.165], [10.829, 4.005, 24.98], [10.078, 1.379, 20.238], [1.761, 0.508, 23.456], [9.676, 5.755, 24.551], [8.84, 7.102, 19.531], [3.052, 4.674, 16.936], [7.01, 7.508, 23.448], [3.551, 4.494, 19.45], [2.598, 5.856, 20.802], [7.527, 9.829, 18.86], [3.988, 7.253, 17.976], [3.169, 2.254, 22.974], [10.395, 7.408, 18.322], [5.892, 2.258, 23.16], [8.624, 2.548, 20.884], [9.405, 4.313, 20.427], [10.941, 2.958, 17.129], [9.972, 6.096, 16.824], [10.328, 9.17, 19.768], [10.294, 7.305, 14.597], [10.854, 1.38, 15.167], [1.657, 7.876, 17.309], [8.467, 2.755, 14.816], [6.87, 8.224, 16.42], [1.201, 9.35, 15.085], [7.081, 3.635, 18.151], [2.048, 2.246, 19.162], [5.657, 3.247, 17.493], [6.703, 6.944, 15.654], [8.089, 3.867, 17.104], [1.213, 5.809, 19.154], [10.68, 1.516, 16.663], [8.038, 6.314, 15.167], [3.054, 8.441, 17.631], [2.785, 9.248, 18.987], [5.886, 5.894, 16.357], [4.954, 0.865, 17.995], [9.704, 6.126, 15.299], [5.294, 1.672, 16.745], [9.926, 4.794, 14.664], [9.211, 1.158, 17.003]]}, "run_times": ["melt and quench of 2 cells with the learned potential PET-MAD, 64 runs (169 atoms): 2,009 to 7,471 s each on 4 vCPUs (AMD EPYC, Intel Xeon).", "r²SCAN relaxation, 128 runs (169 atoms): 152 to 1,384 s each on 16 vCPUs (AMD EPYC, Intel Xeon).", "HSE06 single point, 4 runs (169 atoms): 619 to 763 s each on 16 vCPUs (AMD EPYC)."]}